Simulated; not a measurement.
{"formula": "Cr2SeSCl2", "space_group": "Pmm2", "property": "magnetic ground state among collinear orders", "method": {"name": "r²SCAN+rVV10", "program": "dft", "known_error": "On insulators without a U in our tests, it told rightly whether a magnet has a net moment or is an antiferromagnet in 124 of 135, missed measured ordered moments by 0.4 μB on average, and gave an order to 9 of 22 that really have none. Its competing phases and elements may have used any of our builds. Put on one zero, their energies agreed within 0.13 meV per atom in nine of ten, but about one magnetic run in fifty ended in another state."}, "notes": ["The moments are spins alone, and a site's is that within a sphere whose radius is about 0.4 of its atom's shortest bond.", "A label such as Cr1 counts that element's sites, in the structure's order.", "Without a U, the gap in r²SCAN+rVV10 of a compound with moments on an open d shell can be several times too narrow."], "caution": "Some of these results are doubtful; see the notes after them.", "values": {"magnetic_order": "ferromagnetic", "kind_of_order_is_decided_in_this_method": false, "net_moment_μB_per_formula_unit": 6.0, "magnetisation_T": 0.56, "site_moments_μB": {"Cr1": 2.76, "Cr2": 2.82, "Se": -0.14, "S": -0.13}, "list_of_orders": [{"order": "parallel spins", "energy_meV_per_magnetic_atom": 0}, {"order": "spins opposed in none of the Cr1–Cr1 pairs at 3.47 Å, none of the Cr2–Cr2 pairs at 3.47 Å, none of the Cr1–Cr2 pairs at 3.66 Å, none of the Cr1–Cr1 pairs at 4.92 Å, none of the Cr2–Cr2 pairs at 4.92 Å, all of the Cr1–Cr2 pairs at 5.98 Å and all of the Cr1–Cr1 pairs at 7.25 Å", "energy_meV_per_magnetic_atom": 0.2}, {"order": "spins opposed in none of the Cr1–Cr1 pairs at 3.47 Å, none of the Cr2–Cr2 pairs at 3.47 Å, 1/4 of the Cr1–Cr2 pairs at 3.66 Å, half of the Cr1–Cr1 pairs at 4.92 Å, half of the Cr2–Cr2 pairs at 4.92 Å, 3/4 of the Cr1–Cr2 pairs at 5.98 Å and all of the Cr1–Cr1 pairs at 7.25 Å", "energy_meV_per_magnetic_atom": 20}, {"order": "spins opposed in none of the Cr1–Cr1 pairs at 3.47 Å, none of the Cr2–Cr2 pairs at 3.47 Å, half of the Cr1–Cr2 pairs at 3.66 Å, all of the Cr1–Cr1 pairs at 4.92 Å, all of the Cr2–Cr2 pairs at 4.92 Å, half of the Cr1–Cr2 pairs at 5.98 Å and none of the Cr1–Cr1 pairs at 7.25 Å", "energy_meV_per_magnetic_atom": 37}]}, "structure": {"cell": {"a": 3.473, "b": 4.918, "c": 7.254}, "sites": [["Cr", "1a", 0, 0, 0], ["Cr", "1d", 0.5, 0.5, 0.2875], ["Se", "1b", 0, 0.5, 0.0438], ["S", "1c", 0.5, 0, 0.2277], ["Cl", "1b", 0, 0.5, 0.5086], ["Cl", "1c", 0.5, 0, 0.7773]], "relaxed_in": "r²SCAN+rVV10", "starting_structure": "a calculated one, made by putting other elements into a structure from the Materials Project or the Crystallography Open Database and relaxing it with the learned potential PET-OMat"}, "ground_state": {"method": "r²SCAN+rVV10", "program": "dft", "energy_above_hull_meV_per_atom": 24}, "notes_on_the_results": {"notes": ["By their coarse meshes of k-points, the list's energies can be several meV off.", "The magnetic order is undecided, since the lowest states are too close to rank with confidence. One of them has opposed spins and no net moment, and the values are for another. The pairs that Se or S bridges at over 140° are Cr–Se–Cr at 4.92 Å (165°); and Cr–S–Cr at 4.92 Å (160°).", "This is the lowest state found from 18 collinear starts. The list's distances and energies, per Cr, are from rougher runs with fewer k-points, on the structure relaxed from parallel spins. With the full k-points, and relaxed only where that promised a gain, the best other state lies 0.2 meV per Cr higher. The list leaves out further states, from +38 up."]}}